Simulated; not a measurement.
{"material": "amorphous SiO₂/largely crystalline HfO₂ with an oxide layer of 75% Li and 25% Na", "family": "dipole layers between amorphous silica and largely crystalline hafnia", "design": {"dopant": "Li", "codopant": "Na", "share": 25}, "added_cations_1e14_per_cm2": {"Li": 5.44, "Na": 1.81}, "method": "Learned potentials made this structure. NEP89 quenched the two films, and PET-MAD relaxed them, and then, with every mass set to 25 u, melted the middle of the stack at 5000 K, held it at 3200 K for 4.5 ps, cooled it to 1400 K in 9 ps and then to 100 K, and relaxed it. r²SCAN at 500 eV (PAW, Γ point, dipole correction) then relaxed it for up to 12 steps, towards 0.12 eV/Å. Atoms tagged 0 stayed where the potentials put them, and those tagged 2 moved as one body. The undoped stacks' and crystalline oxides' values were calculated beforehand in the DFT code, with the same PAW files. A threshold shift is the vacuum step of a blank, which is the same stack with a layer of HfO₂, less this stack's.", "check_against_measurements": "This method missed its check: for six elements, differences between mean shifts were 0.32 V off, where 0.25 was allowed and predicting no change gives 0.44. That supports a large change's direction, and not its size. The other quantities are unchecked. No measured shift was compared for Li. No measured shift was compared for Na.", "limits": "There is no silicon channel, gate metal or fixed charge, and the layer was put at the interface by hand. The potentials have no explicit long-range electrostatics. PET-MAD's energies favour large dipoles more than r²SCAN's do, so it probably exaggerates differences between layers. The slab's free faces can set its gap. The melt's height is fixed by an assumed volume for each oxide, which the added thickness mostly repeats.", "note": "This is one small glass. Its step scatters from glass to glass by 0.6 to 1.2 V, depending on the layer, so only the mean of many is a prediction. A state's shares are as the DFT code divides it among the atoms, and another division would give other shares.", "zero_of_the_shifts": "The blank only adds HfO₂ to HfO₂, which should shift nothing, yet its vacuum step lies 0.26 ± 0.05 V from that of the stack with no layer, for an unknown cause. So the zero of these shifts is unsure by about that much, and those from the blank were mostly more negative than the measured ones.", "threshold_shift_of_all_cells_V": {"mean": -1.028, "standard_error": 0.078, "cells": 127, "mean_from_the_stack_with_no_layer": -0.762}, "r2SCAN": {"vacuum_step_hafnia_less_silica_eV": -0.68, "slab_gap_eV": 3.902, "highest_filled_state_shares": {"O": 0.92, "Si": 0.06, "Hf": 0.0, "Na": 0.0, "Li": 0.02}, "lowest_empty_state_shares": {"O": 0.42, "Si": 0.01, "Hf": 0.45, "Na": 0.02, "Li": 0.1}, "threshold_shift_V": -0.814, "largest_force_left_eV_per_angstrom": 0.082, "dopants": {"Li": {"effective_coordination_number": 3.04, "oxygen_bond_angstrom": 1.928, "share_of_its_oxygens_on_Si": 0.56, "share_of_its_oxygens_on_Hf": 0.56}, "Na": {"effective_coordination_number": 3.45, "oxygen_bond_angstrom": 2.31, "share_of_its_oxygens_on_Si": 0.43, "share_of_its_oxygens_on_Hf": 0.71}}, "Si_O_Si_bridges": 43, "oxygens_on_one_Si": 10, "O_O_bonds": 0}, "HSE06_on_that_structure": {"vacuum_step_hafnia_less_silica_eV": -0.767, "slab_gap_eV": 4.964}, "structure_from_the_learned_potentials": {"cell_angstrom": [10.5, 10.5, 28.0], "elements": "O Si Si O O Si Si O O Si O O Si O O O O O Si O O O O O O O O O Si O O Si O O O Si Si O O O Si O O O Si O O Si O O Si Si Si O Si O O O O Si O O Si Si Si O Si Si O O O O Hf Hf O Hf Hf O O O Hf Hf O O O O O O O O O O Hf O O O Hf Hf Hf O O O O O O Hf O Hf O O O O O O O O O Hf Hf Hf O O O Hf O O O Hf O O Hf Hf Hf O O Hf O O Hf O O Hf O Hf Na O Na Li Li Li O Li Li O O Li", "tags": "100010111110100100110000101010101110111100001000010111000110101000100110121112112212122212122221121221112221121211222221211111121211212222111122111111111111", "positions_angstrom": [[10.29, 0.146, 10.021], [2.773, 7.508, 6.249], [5.548, 6.995, 7.053], [3.584, 1.217, 7.994], [1.485, 7.28, 12.272], [3.217, 6.475, 8.76], [9.813, 4.92, 10.762], [2.826, 0.572, 15.039], [3.773, 0.057, 10.436], [4.644, 10.062, 11.77], [7.592, 2.572, 9.475], [2.497, 7.604, 7.849], [2.602, 9.651, 14.196], [8.548, 8.969, 6.091], [0.393, 4.509, 6.828], [9.476, 8.87, 11.709], [6.854, 7.806, 7.565], [10.115, 5.268, 9.191], [3.626, 1.458, 9.647], [5.582, 8.842, 11.381], [9.142, 8.653, 8.662], [6.147, 5.694, 6.292], [2.276, 0.732, 5.862], [8.913, 0.657, 7.629], [2.46, 2.389, 10.334], [10.33, 0.14, 5.484], [8.951, 0.922, 12.235], [8.212, 4.478, 7.535], [9.08, 10.368, 11.106], [4.796, 1.503, 5.712], [8.423, 4.348, 11.329], [2.027, 4.667, 6.782], [3.137, 6.778, 10.311], [6.352, 1.295, 14.902], [6.025, 4.435, 10.698], [0.05, 9.358, 9.082], [6.067, 3.305, 9.57], [3.533, 9.666, 12.883], [5.523, 0.788, 12.408], [3.169, 8.334, 15.13], [6.69, 4.342, 6.992], [7.545, 0.778, 5.368], [4.416, 7.71, 6.097], [2.776, 3.269, 6.372], [5.878, 1.938, 13.493], [5.593, 3.934, 8.135], [2.401, 5.958, 5.814], [9.656, 5.201, 7.644], [9.346, 6.672, 7.033], [6.932, 3.004, 12.787], [8.824, 0.057, 6.096], [1.835, 3.296, 11.564], [0.166, 7.756, 11.417], [0.778, 8.229, 9.979], [1.202, 10.078, 6.189], [2.55, 5.073, 8.27], [4.798, 6.534, 8.414], [9.857, 6.367, 11.438], [5.027, 2.18, 9.959], [6.364, 1.635, 6.125], [2.551, 4.743, 11.746], [6.475, 1.238, 7.707], [6.938, 4.516, 12.076], [3.366, 1.736, 6.479], [7.773, 1.135, 8.691], [0.888, 9.844, 7.78], [2.754, 6.346, 11.813], [8.456, 7.984, 7.357], [6.737, 3.186, 5.88], [3.947, 6.663, 12.856], [7.772, 0.034, 9.949], [1.851, 8.677, 5.596], [6.507, 0.857, 16.848], [4.557, 2.232, 22.206], [2.808, 4.845, 14.834], [7.885, 8.83, 18.524], [0.892, 8.659, 18.482], [2.806, 1.084, 22.63], [2.682, 9.705, 18.792], [0.871, 4.332, 16.887], [2.804, 10.15, 21.103], [6.309, 10.148, 21.101], [3.81, 2.496, 16.559], [4.557, 3.485, 20.624], [4.579, 2.872, 13.737], [6.309, 8.776, 22.571], [9.807, 8.775, 22.582], [8.068, 8.737, 20.62], [6.492, 10.209, 18.978], [2.805, 6.337, 22.631], [1.047, 1.78, 16.916], [4.557, 0.761, 20.815], [9.804, 4.895, 21.107], [8.056, 6.013, 20.811], [6.308, 1.084, 22.629], [4.611, 5.114, 17.033], [10.198, 5.774, 17.413], [4.556, 7.483, 22.203], [3.916, 6.45, 14.816], [1.049, 8.737, 20.62], [8.059, 3.487, 20.622], [9.464, 7.618, 17.972], [6.399, 7.558, 18.191], [6.194, 2.374, 18.152], [1.056, 0.764, 20.814], [2.803, 4.896, 21.11], [4.555, 6.01, 20.816], [1.192, 3.195, 18.5], [8.318, 2.083, 16.848], [6.308, 3.525, 22.577], [4.741, 10.311, 16.958], [8.059, 0.764, 20.811], [1.396, 7.003, 17.55], [9.85, 4.749, 19.022], [1.056, 3.486, 20.627], [2.802, 8.776, 22.571], [6.306, 6.335, 22.63], [8.059, 2.231, 22.205], [6.306, 4.897, 21.106], [6.406, 5.95, 17.123], [4.558, 8.736, 20.62], [2.772, 4.593, 19.013], [8.233, 5.004, 16.974], [9.818, 0.818, 17.39], [6.649, 5.758, 12.945], [6.376, 4.73, 18.923], [9.768, 9.989, 18.988], [8.058, 7.483, 22.202], [5.671, 7.025, 15.546], [9.802, 3.523, 22.581], [2.824, 0.627, 17.184], [2.96, 2.888, 14.732], [1.053, 7.484, 22.204], [8.107, 10.025, 16.862], [9.803, 6.331, 22.632], [9.807, 10.145, 21.105], [9.806, 1.08, 22.632], [1.054, 6.012, 20.816], [4.413, 3.485, 18.332], [0.841, 9.827, 16.88], [9.833, 2.222, 18.833], [8.063, 3.401, 18.421], [2.806, 3.526, 22.582], [1.056, 2.23, 22.209], [0.246, 0.929, 13.458], [0.31, 3.703, 11.14], [3.507, 6.639, 18.473], [4.986, 8.843, 15.806], [5.755, 7.212, 12.276], [4.753, 9.467, 18.75], [1.051, 9.457, 13.959], [6.602, 8.974, 9.933], [8.398, 2.481, 11.647], [2.886, 2.003, 18.754], [1.81, 2.542, 12.998], [0.731, 8.591, 15.486]]}, "structure_after_r2SCAN": {"cell_angstrom": [10.5, 10.5, 28.0], "elements": "O Si Si O O Si Si O O Si O O Si O O O O O Si O O O O O O O O O Si O O Si O O O Si Si O O O Si O O O Si O O Si O O Si Si Si O Si O O O O Si O O Si Si Si O Si Si O O O O Hf Hf O Hf Hf O O O Hf Hf O O O O O O O O O O Hf O O O Hf Hf Hf O O O O O O Hf O Hf O O O O O O O O O Hf Hf Hf O O O Hf O O O Hf O O Hf Hf Hf O O Hf O O Hf O O Hf O Hf Na O Na Li Li Li O Li Li O O Li", "tags": "100010111110100100110000101010101110111100001000010111000110101000100110121112112212122212122221121221112221121211222221211111121211212222111122111111111111", "positions_angstrom": [[10.291, 0.158, 10.009], [2.773, 7.508, 6.249], [5.548, 6.995, 7.053], [3.584, 1.217, 7.994], [1.489, 7.35, 12.286], [3.217, 6.475, 8.76], [9.796, 4.95, 10.744], [2.45, 0.897, 14.907], [3.72, 0.104, 10.458], [4.613, 10.174, 11.794], [7.577, 2.571, 9.482], [2.497, 7.604, 7.849], [2.373, 9.928, 14.093], [8.548, 8.969, 6.091], [0.393, 4.509, 6.828], [9.416, 8.872, 11.656], [6.854, 7.806, 7.565], [10.115, 5.268, 9.191], [3.61, 1.485, 9.627], [5.524, 8.911, 11.512], [9.142, 8.653, 8.662], [6.147, 5.694, 6.292], [2.276, 0.732, 5.862], [8.913, 0.657, 7.629], [2.425, 2.449, 10.211], [10.33, 0.14, 5.484], [8.928, 0.974, 12.201], [8.212, 4.478, 7.535], [9.082, 10.4, 11.097], [4.796, 1.503, 5.712], [8.385, 4.415, 11.25], [2.027, 4.667, 6.782], [3.14, 6.82, 10.306], [6.025, 1.53, 14.807], [5.992, 4.485, 10.67], [0.05, 9.358, 9.082], [6.058, 3.321, 9.575], [3.547, 9.914, 12.998], [5.514, 0.945, 12.286], [2.802, 8.642, 15.125], [6.69, 4.342, 6.992], [7.545, 0.778, 5.368], [4.416, 7.71, 6.097], [2.776, 3.269, 6.372], [5.754, 2.136, 13.35], [5.593, 3.934, 8.135], [2.401, 5.958, 5.814], [9.656, 5.201, 7.644], [9.346, 6.672, 7.033], [6.922, 3.13, 12.754], [8.824, 0.057, 6.096], [1.77, 3.334, 11.425], [0.16, 7.797, 11.433], [0.78, 8.243, 9.989], [1.202, 10.078, 6.189], [2.55, 5.073, 8.27], [4.798, 6.534, 8.414], [9.906, 6.373, 11.458], [5.005, 2.207, 9.946], [6.364, 1.635, 6.125], [2.453, 4.792, 11.634], [6.475, 1.238, 7.707], [6.932, 4.634, 12.022], [3.366, 1.736, 6.479], [7.773, 1.135, 8.691], [0.888, 9.844, 7.78], [2.732, 6.381, 11.803], [8.456, 7.984, 7.357], [6.737, 3.186, 5.88], [3.863, 6.686, 12.906], [7.768, 0.034, 9.945], [1.851, 8.677, 5.596], [6.019, 1.33, 16.794], [4.102, 2.796, 21.98], [2.474, 5.011, 14.605], [7.462, 9.345, 18.311], [0.397, 9.186, 18.249], [2.351, 1.647, 22.404], [2.214, 10.219, 18.59], [0.415, 4.887, 16.696], [2.349, 10.713, 20.876], [5.855, 10.711, 20.875], [3.606, 2.862, 16.369], [4.102, 4.048, 20.398], [4.469, 3.12, 13.441], [5.854, 9.339, 22.345], [9.352, 9.338, 22.356], [7.613, 9.3, 20.393], [6.046, 10.727, 18.765], [2.35, 6.9, 22.405], [0.646, 2.285, 16.728], [4.102, 1.324, 20.589], [9.35, 5.458, 20.881], [7.602, 6.576, 20.585], [5.853, 1.646, 22.403], [4.121, 5.685, 16.741], [9.709, 6.306, 17.156], [4.102, 8.046, 21.977], [3.471, 6.697, 14.867], [0.594, 9.3, 20.393], [7.604, 4.05, 20.396], [9.036, 8.073, 18.01], [5.944, 8.132, 17.851], [5.764, 2.902, 18.077], [0.601, 1.327, 20.588], [2.348, 5.459, 20.883], [4.1, 6.573, 20.59], [0.74, 3.747, 18.276], [7.828, 2.607, 16.682], [5.853, 4.088, 22.351], [4.3, 10.712, 16.797], [7.604, 1.327, 20.584], [0.891, 7.598, 17.152], [9.406, 5.292, 18.789], [0.601, 4.049, 20.401], [2.348, 9.339, 22.344], [5.852, 6.898, 22.403], [7.604, 2.794, 21.978], [5.852, 5.46, 20.88], [5.982, 6.472, 16.871], [4.103, 9.298, 20.393], [2.344, 5.154, 18.774], [7.789, 5.535, 16.738], [9.373, 1.363, 17.17], [6.751, 5.908, 12.866], [5.886, 5.304, 18.663], [9.324, 10.548, 18.764], [7.603, 8.046, 21.976], [5.331, 7.386, 15.2], [9.348, 4.086, 22.354], [2.418, 1.094, 17.031], [2.858, 3.113, 14.465], [0.598, 8.047, 21.977], [7.674, 10.536, 16.696], [9.349, 6.894, 22.405], [9.352, 10.708, 20.878], [9.352, 1.643, 22.406], [0.599, 6.575, 20.589], [3.978, 4.002, 18.132], [0.356, 10.32, 16.64], [9.388, 2.767, 18.607], [7.62, 3.936, 18.212], [2.352, 4.089, 22.356], [0.601, 2.793, 21.983], [0.074, 1.192, 13.599], [0.226, 3.67, 11.058], [3.018, 7.228, 18.258], [4.685, 9.256, 15.55], [5.69, 7.377, 12.678], [4.357, 9.857, 18.517], [0.868, 9.65, 13.72], [6.638, 8.912, 10.132], [8.362, 2.535, 11.591], [2.468, 2.569, 18.522], [1.727, 2.569, 12.839], [0.689, 8.837, 15.424]]}, "run_times": ["melt and quench of 2 cells with the learned potential PET-MAD, 64 runs (156 atoms): 2,222 to 4,991 s each on 4 vCPUs (AMD EPYC, Intel Xeon).", "r²SCAN relaxation, 127 runs (156 atoms): 95 to 758 s each on 16 vCPUs (AMD EPYC, Intel Xeon).", "HSE06 single point, 4 runs (156 atoms): 324 to 595 s each on 16 vCPUs (AMD EPYC, Intel Xeon)."]}